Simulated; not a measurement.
{"formula": "YZnSn2", "space_group": "P4/nmm", "property": "relaxed structure and formation energy", "method": {"name": "r²SCAN", "program": "dft", "known_error": "On alloys and other crystals with few anions or none in our tests, it missed measured formation enthalpies by 0.05 eV per atom and volumes by 1.5% on average. Its competing phases and elements may have used one too. Put on one zero, their energies agreed within 0.13 meV per atom in nine of ten, but about one magnetic run in fifty ended in another state."}, "notes": ["A learned potential took the relaxation's first steps, and DFT finished it. No distortion of lower symmetry was looked for, except any that an order of spins or orbitals brings, so the crystal may be unstable against one.", "The values with spin–orbit coupling rest on a further run, with no atom moved. All the others leave it out.", "The hull is built from a list of measured and predicted phases of these elements, in the same method. Most of those were relaxed by a learned potential and then loosely by DFT, which in a few left the potential's cell as it was.", "In our tests the cohesive energies of 22 transition metals missed by 0.4 eV per atom on average, and a compound carries its elements' errors in proportion.", "The states at the Fermi level are averaged over about 0.1 eV.", "A label such as Sn1 counts that element's sites, in the structure's order.", "Our list of phases has no other structure of this formula, so none was compared.", "r²SCAN puts grey tin, the reference for Sn, about 0.1 eV per atom too far below white tin, the metal (against the real difference in Mehl et al., arXiv:2010.07168). So a metal's formation energy can be about 0.1 eV too high for each Sn atom, as our fit to measured intermetallics also finds, with a wide scatter. That changes its energy above the hull only where elemental Sn is a competing phase."], "values": {"formation_energy_eV_per_atom": -0.482, "energy_above_hull_meV_per_atom": 32, "cohesive_energy_eV_per_atom": 3.51, "band_gap_eV": 0.0, "states_at_fermi_level_per_eV_per_atom": 0.39, "unenhanced_sommerfeld_coefficient_mJ_per_K2_per_mol_of_atoms": 0.93, "density_g_per_cm3": 7.0, "volume_Å3_per_atom": 23.24, "magnetic_order": "none", "formation_energy_with_spin_orbit_eV_per_atom": -0.483, "band_gap_with_spin_orbit_eV": 0.0, "states_at_fermi_level_with_spin_orbit_per_eV_per_atom": 0.39, "dimensions_of_bonding": 3, "is_polar": false, "nearest_neighbours_Å": {"Zn–Sn": 2.79, "Sn–Sn": 3.06, "Y–Sn": 3.15}, "neighbours": {"Y": "8 Sn (4 at 3.15 and 4 at 3.29 Å) and 4 Zn at 3.29 Å [distorted cuboctahedron]", "Zn": "4 Sn at 2.79 Å, 4 Zn at 3.06 Å and 4 Y at 3.29 Å", "Sn1": "4 Sn at 3.06 Å and 4 Y at 3.29 Å", "Sn2": "4 Zn at 2.79 Å and 4 Y at 3.15 Å"}, "lowest_mixture_of_other_formulas": [{"formula": "YZnSn", "space_group": "P6_3/mmc", "share_of_atoms": 0.75, "formation_energy_eV_per_atom": -0.685, "structure_is_from": "the Materials Project"}, {"formula": "Sn", "share_of_atoms": 0.25}], "energy_above_that_mixture_meV_per_atom": 32}, "structure": {"origin_choice": 2, "cell": {"a": 4.334, "c": 9.9}, "sites": [["Y", "2c", 0.25, 0.25, 0.2497], ["Zn", "2a", 0.75, 0.25, 0], ["Sn", "2b", 0.75, 0.25, 0.5], ["Sn", "2c", 0.25, 0.25, 0.8224]], "relaxed_in": "r²SCAN", "before_relaxation": {"source": "a calculated one from the Materials Project", "space_group": "P4/nmm", "origin_choice": 2, "cell": {"a": 4.336, "c": 9.902}, "sites": [["Y", "2c", 0.25, 0.25, 0.2508], ["Zn", "2a", 0.75, 0.25, 0], ["Sn", "2b", 0.75, 0.25, 0.5], ["Sn", "2c", 0.25, 0.25, 0.8224]]}}, "notes_on_the_results": {"notes": ["The formation energy is relative to hcp Y (ferromagnetic in r²SCAN, unlike the real metal; the moments lower it by about 40 meV per atom), hcp Zn and grey Sn.", "The relaxed crystal is itself among the listed phases, one from the Materials Project, and the Materials Project or the COD lists a sample in its space group.", "No lower state came from starting with parallel or opposed spins."]}, "run_times": {"relaxation_and_ground_state": ["r²SCAN single point, 10 runs: from 4 s (8 atoms, 196 k-points, light settings) to 23 s (16 atoms, 98 k-points, spin-polarised, light settings) on 4 vCPUs (AMD EPYC), summing to 1.8 min.", "r²SCAN single point, 2 runs (16 atoms, 96 k-points, spin-polarised, light settings): 9 to 11 s each on 16 vCPUs (AMD EPYC).", "r²SCAN relaxation (8 atoms, 196 k-points, 4 steps): 16 s on 4 vCPUs (AMD EPYC).", "r²SCAN single point with band energies (8 atoms, 256 k-points, bands at 126 k-points): 11 s on 4 vCPUs (AMD EPYC).", "r²SCAN single point with density of states (8 atoms, 147 k-points, 1,176-point k-mesh for the density of states): 8 s on 4 vCPUs (AMD EPYC).", "r²SCAN+SOC single point with density of states (8 atoms, 147 k-points, 1,176-point k-mesh for the density of states): 19 s on 16 vCPUs (AMD EPYC).", "Together these used 20 vCPU-minutes."]}}